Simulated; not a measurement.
{"series": "Binding of C₂H₄NO₂⁻, to give Ce(III) with n × glycinate, at a net charge of +3 − n", "what_changes": "the number of ligands, n", "about": "These values are gathered from the members' own records, and the series may have further members that aren't given here. A pair of members is compared in the methods that have both. The methods disagree on it if two put it in opposite orders, each by more than any stated margin, and it's otherwise too close to tell if one is within that margin. Signs are counted likewise. A percentage is null where the mean size is within the margin. Agreement between methods doesn't show that they're right.", "quantities": [{"quantity": "log₁₀ K of binding, with 12 outer waters", "methods_and_checks": ["Single points in def2-TZVPD and SMD water, with any CCSD(T) in a local approximation (DLPNO) and near its basis limit, on B3LYP-D4's structures and vibrations of the lowest forms that a learned potential proposed, at 25 °C. Any CCSD(T) has ωB97M-V's outer waters. All methods share their arrangements, which scatter by about 6 kJ/mol a solute, so small differences between members may be chance. Against 553 binding constants that were measured, or follow from measured constants, ωB97M-V's values with 12 outer waters were 2.5 powers of ten off on average (50% of their mean size), with a mean error of +1.8. The other methods' average misses were: PBE0-D3(BJ) 3.3, r²SCAN-D4 2.9, CCSD(T) 2.5 (on 131). Between like-charged cases that differ only in the ion or the ligand, the 2741 changes were off by 67% of their measured mean size, and 92% of the 1754 of a power of ten or more had the right sign. Within one oxidation state, the 2708 changes were off by 67% of their measured mean size, and 92% of the 1736 of a power of ten or more had the right sign. The check of ωB97M-V, whose marks were 2 powers of ten, 50% and 85%, was missed."], "members": [{"member": "n = 1", "note": "[Ce(H₂O)₈]³⁺ + C₂H₄NO₂⁻ ⇌ [Ce(C₂H₄NO₂)(H₂O)₇]²⁺ + H₂O.", "ωB97M-V": 5.9, "PBE0-D3(BJ)": 3.9, "r²SCAN-D4": 5.7}, {"member": "n = 2", "note": "[Ce(C₂H₄NO₂)(H₂O)₇]²⁺ + C₂H₄NO₂⁻ ⇌ [Ce(C₂H₄NO₂)₂(H₂O)₅]⁺ + 2 H₂O.", "ωB97M-V": 2.3, "PBE0-D3(BJ)": 3.8, "r²SCAN-D4": 1.2}, {"member": "n = 3", "note": "[Ce(C₂H₄NO₂)₂(H₂O)₅]⁺ + C₂H₄NO₂⁻ ⇌ [Ce(C₂H₄NO₂)₃(H₂O)₃] + 2 H₂O.", "ωB97M-V": 0.3, "PBE0-D3(BJ)": 0.5, "r²SCAN-D4": -0.5}], "agreement": {"margin": 0.5, "all methods": {"on_each_member's_sign": {"agree": 2, "disagree": 0, "too_close_to_tell": 1}, "on_each_pair's_order": {"agree": 2, "disagree": 0, "too_close_to_tell": 1}}, "PBE0-D3(BJ) against ωB97M-V": {"on_each_member's_sign": {"agree": 2, "disagree": 0, "too_close_to_tell": 1}, "on_each_pair's_order": {"agree": 2, "disagree": 0, "too_close_to_tell": 1}, "mean_difference": -0.1, "mean_absolute_difference_as_percent_of_the_mean_size": 43.5, "mean_absolute_difference_in_changes_between_members_as_percent_of_their_mean_size": 62.5}, "r²SCAN-D4 against ωB97M-V": {"on_each_member's_sign": {"agree": 2, "disagree": 0, "too_close_to_tell": 1}, "on_each_pair's_order": {"agree": 3, "disagree": 0}, "mean_difference": -0.7, "mean_absolute_difference_as_percent_of_the_mean_size": 24.7, "mean_absolute_difference_in_changes_between_members_as_percent_of_their_mean_size": 16.1}}}, {"quantity": "log₁₀ K of binding, with no outer waters", "methods_and_checks": ["Single points in def2-TZVPD and SMD water, with any CCSD(T) in a local approximation (DLPNO) and near its basis limit, on B3LYP-D4's structures and vibrations of the lowest forms that a learned potential proposed, at 25 °C. Each species' form was chosen by ωB97M-V, allowing for outer waters, and so needn't be its lowest without them, or in another method. Against 553 binding constants that were measured, or follow from measured constants, ωB97M-V's values with no outer waters were 9.3 powers of ten off on average (185% of their mean size), with a mean error of +9.3. The other methods' average misses were: PBE0-D3(BJ) 10.0, r²SCAN-D4 10.1, LC-ωPBE-D3(BJ) 10.4, CCSD(T) 9.1 (on 188). Between like-charged cases that differ only in the ion or the ligand, the 2741 changes were off by 121% of their measured mean size, and 93% of the 1754 of a power of ten or more had the right sign. Within one oxidation state, the 2708 changes were off by 120% of their measured mean size, and 93% of the 1736 of a power of ten or more had the right sign. The check of ωB97M-V, whose marks were 2 powers of ten, 50% and 85%, was missed."], "members": [{"member": "n = 1", "note": "[Ce(H₂O)₈]³⁺ + C₂H₄NO₂⁻ ⇌ [Ce(C₂H₄NO₂)(H₂O)₇]²⁺ + H₂O.", "ωB97M-V": 8.0, "PBE0-D3(BJ)": 7.1, "r²SCAN-D4": 8.7, "LC-ωPBE-D3(BJ)": 7.2}, {"member": "n = 2", "note": "[Ce(C₂H₄NO₂)(H₂O)₇]²⁺ + C₂H₄NO₂⁻ ⇌ [Ce(C₂H₄NO₂)₂(H₂O)₅]⁺ + 2 H₂O.", "ωB97M-V": 8.0, "PBE0-D3(BJ)": 9.4, "r²SCAN-D4": 7.6, "LC-ωPBE-D3(BJ)": 9.9}, {"member": "n = 3", "note": "[Ce(C₂H₄NO₂)₂(H₂O)₅]⁺ + C₂H₄NO₂⁻ ⇌ [Ce(C₂H₄NO₂)₃(H₂O)₃] + 2 H₂O.", "ωB97M-V": 7.4, "PBE0-D3(BJ)": 7.7, "r²SCAN-D4": 7.9, "LC-ωPBE-D3(BJ)": 8.2}], "agreement": {"margin": 0.5, "all methods": {"on_each_member's_sign": {"agree": 3, "disagree": 0}, "on_each_pair's_order": {"agree": 0, "disagree": 2, "too_close_to_tell": 1}}, "PBE0-D3(BJ) against ωB97M-V": {"on_each_member's_sign": {"agree": 3, "disagree": 0}, "on_each_pair's_order": {"agree": 1, "disagree": 1, "too_close_to_tell": 1}, "mean_difference": 0.267, "mean_absolute_difference_as_percent_of_the_mean_size": 11.1, "mean_absolute_difference_in_changes_between_members_as_percent_of_their_mean_size": null}, "r²SCAN-D4 against ωB97M-V": {"on_each_member's_sign": {"agree": 3, "disagree": 0}, "on_each_pair's_order": {"agree": 1, "disagree": 0, "too_close_to_tell": 2}, "mean_difference": 0.267, "mean_absolute_difference_as_percent_of_the_mean_size": 6.8, "mean_absolute_difference_in_changes_between_members_as_percent_of_their_mean_size": null}, "LC-ωPBE-D3(BJ) against ωB97M-V": {"on_each_member's_sign": {"agree": 3, "disagree": 0}, "on_each_pair's_order": {"agree": 1, "disagree": 1, "too_close_to_tell": 1}, "mean_difference": 0.633, "mean_absolute_difference_as_percent_of_the_mean_size": 15.0, "mean_absolute_difference_in_changes_between_members_as_percent_of_their_mean_size": null}}}, {"quantity": "the product's shortest bond from the centre to that ligand, in Å", "methods_and_checks": ["B3LYP-D4 in C-PCM water, with no outer waters. Each species' form was chosen by ωB97M-V, allowing for outer waters, and so needn't be its lowest without them, or in another method."], "members": [{"member": "n = 1", "note": "In [Ce(C₂H₄NO₂)(H₂O)₇]²⁺.", "B3LYP-D4": 2.532}, {"member": "n = 2", "note": "In [Ce(C₂H₄NO₂)₂(H₂O)₅]⁺.", "B3LYP-D4": 2.471}, {"member": "n = 3", "note": "In [Ce(C₂H₄NO₂)₃(H₂O)₃].", "B3LYP-D4": 2.463}]}]}